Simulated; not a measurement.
{"material": "amorphous Si₆₅H₁₉N₁₆ at 2.004 g/cm³", "family": "covalent amorphous films", "design": {"base": "Si", "second": "H", "second_percent": 19, "third": "N", "third_percent": 16, "fourth": null, "fourth_percent": 0, "packing": 84}, "nominal_atomic_percent": {"H": 19.0, "N": 16.0, "Si": 65.0}, "method": "One cell of this glass, which learned potentials quenched from the melt and DFT then relaxed. One cell's values scatter about the glass's. Springs hindered gas molecules from forming while it was hot, and where there is Si they also hinder any O from bonding to C or H. The density is an input. So fast a quench leaves far more dangling bonds than a real film has, and the composition may really crystallise or unmix. VASP then calculated the cells in r²SCAN+rVV10 at one k-point, without spin. A learned potential proposes how the ions follow a strain or a field, and directions in which it slides are pinned. That can leave one cell's modulus a fifth too high. The moduli are Voigt's averages, an upper bound. Neighbours are counted within 0.4 Å of the sum of their covalent radii but not across four-membered rings, and their means are over the atoms other than hydrogen. The mean bond length averages each kind of bond's median, and leaves out bonds to hydrogen. The formation energy is from the elements' crystals and molecules, with no correction. The electrons' responses are plain r²SCAN's. The spectrum is of independent electrons on a finer mesh, with the empty bands raised by HSE06's shift. The index is at 633 nm, from ε∞ in a finite field, with that spectrum's dispersion.", "check_against_measurements": {"summary": "Against measurements on deposited films, at their measured densities, this method's mean error, and its root-mean-square error in a change, were: Young's modulus 15% high and 31% (9 cases, and 4 with no value); index 31% high and 76% (10 cases, and 7 with no value); dielectric constant κ 4% low and 23% (13 cases, and 1 with no value). Over amorphous materials of all sorts, they were 1% high and 2% for 50 bond lengths, and 1% high and 13% for 53 coordination numbers. The index did no better than predicting no change. No formation energy or thermal conductivity was compared.", "properties": {"Young's modulus": {"bar": "missed, with an error in a change of 31%, against a bar of 22% and 143% for predicting no change", "least_change_taken_as_resolved": "37%"}, "dielectric constant κ": {"bar": "missed, with an error in a change of 23%, against a bar of 15% and 40% for predicting no change", "least_change_taken_as_resolved": "27%"}, "mean bond length": {"bar": "missed, with an error in a change of 2.7% among films, against a bar of 2% and 22% for predicting no change", "least_change_taken_as_resolved": "4%"}, "mean coordination number": {"bar": "missed, with an error in a change of 13% (15% among films), against a bar of 10% and 69% for predicting no change", "least_change_taken_as_resolved": "17%"}}, "failed": {"refractive index": "an error in a change of 76%, against a bar of 3.5% and 18% for predicting no change"}}, "atoms_in_the_cell": {"H": 21, "N": 19, "Si": 74}, "density_g_per_cm3": 2.004, "youngs_modulus_gpa": 87.294, "mean_coordination": 3.731, "mean_bond_length_angstrom": 2.187, "formation_energy_ev_per_atom": -0.092, "pressure_gpa": -3.602, "bulk_modulus_gpa": 49.918, "shear_modulus_gpa": 36.115, "failures": [], "structure_from_the_learned_potential": {"cubic_cell_side_angstrom": 12.515, "positions_angstrom": {"H": [[8.949, 7.172, 9.811], [7.168, 5.135, 9.31], [5.667, 12.433, 3.979], [3.604, 9.895, 9.684], [8.048, 8.994, 1.701], [10.455, 5.855, 9.155], [8.427, 7.256, 7.224], [4.032, 7.123, 3.008], [9.823, 11.364, 3.21], [0.68, 8.751, 1.504], [10.803, 5.081, 12.048], [3.963, 7.854, 5.733], [11.242, 8.95, 0.226], [2.215, 7.523, 10.759], [2.984, 8.852, 0.49], [10.268, 9.077, 2.863], [5.33, 10.377, 8.04], [12.224, 6.96, 2.878], [9.681, 9.464, 0.248], [6.175, 7.783, 8.045], [10.419, 7.899, 9.485]], "N": [[11.935, 10.234, 4.549], [5.033, 10.06, 4.882], [0.299, 11.623, 0.287], [0.43, 9.558, 2.093], [1.416, 11.803, 3.272], [6.958, 11.846, 6.139], [2.882, 0.12, 8.439], [10.304, 8.266, 5.718], [4.046, 12.507, 5.933], [9.651, 10.926, 6.36], [12.202, 7.611, 3.674], [2.085, 9.258, 4.697], [0.465, 7.029, 5.883], [7.851, 10.105, 8.355], [1.319, 11.459, 6.251], [10.635, 9.721, 0.483], [9.48, 8.032, 9.831], [7.595, 9.143, 5.624], [3.452, 10.056, 7.093]], "Si": [[7.975, 5.711, 4.625], [6.744, 12.488, 12.196], [1.239, 11.017, 1.71], [9.878, 0.095, 6.836], [2.369, 4.893, 7.517], [12.171, 1.656, 8.847], [3.634, 9.281, 5.554], [4.504, 3.507, 9.418], [7.903, 0.881, 5.963], [3.219, 10.336, 0.442], [6.315, 4.78, 10.496], [2.837, 6.334, 11.441], [1.81, 1.005, 3.559], [1.061, 8.559, 8.613], [5.445, 11.714, 5.252], [4.687, 5.099, 7.579], [0.452, 4.206, 1.439], [10.252, 5.0, 4.99], [10.01, 0.65, 9.155], [4.909, 7.22, 8.61], [11.503, 3.786, 3.346], [6.382, 9.065, 4.359], [0.108, 3.665, 10.008], [6.398, 4.377, 6.044], [2.737, 6.363, 3.035], [7.983, 10.494, 6.652], [11.486, 3.751, 12.135], [7.546, 3.095, 11.569], [5.718, 10.47, 0.356], [8.594, 7.728, 5.825], [2.927, 11.704, 6.969], [3.106, 4.158, 3.792], [2.386, 4.481, 9.894], [11.545, 1.683, 6.569], [2.266, 2.768, 2.035], [9.52, 2.495, 0.278], [2.76, 0.972, 11.356], [6.296, 0.182, 9.88], [0.299, 10.394, 7.313], [1.097, 10.742, 4.662], [10.521, 11.121, 10.167], [3.322, 9.026, 8.496], [1.525, 6.322, 0.981], [5.914, 2.049, 0.478], [1.601, 11.408, 11.594], [11.439, 5.013, 8.435], [9.39, 3.103, 2.564], [4.115, 1.004, 9.462], [6.472, 9.109, 11.039], [10.953, 9.892, 5.971], [3.569, 1.493, 5.125], [0.238, 10.555, 9.647], [8.585, 11.907, 2.577], [11.393, 7.017, 5.216], [6.594, 2.866, 2.613], [7.11, 10.01, 2.276], [5.223, 6.887, 10.911], [11.677, 9.236, 3.176], [8.134, 1.393, 3.654], [5.128, 3.147, 4.394], [1.483, 0.351, 9.463], [0.234, 2.333, 4.718], [7.851, 2.881, 7.283], [7.92, 1.849, 9.489], [1.373, 7.652, 4.507], [2.094, 3.291, 5.78], [8.705, 9.547, 9.803], [0.651, 6.461, 7.515], [7.84, 4.916, 2.336], [9.136, 0.13, 0.42], [3.634, 2.692, 0.117], [6.317, 10.492, 9.114], [10.172, 3.62, 6.917], [11.085, 11.293, 12.405]]}}, "structure_relaxed_by_dft": {"cubic_cell_side_angstrom": 12.515, "positions_angstrom": {"H": [[8.904, 7.151, 9.991], [7.38, 5.241, 9.326], [5.66, 12.163, 3.941], [3.422, 9.81, 9.769], [7.98, 8.94, 1.693], [10.154, 6.005, 8.73], [8.636, 7.33, 7.482], [4.017, 7.064, 2.952], [9.77, 11.311, 3.311], [0.662, 8.792, 1.432], [10.71, 5.101, 12.275], [3.821, 7.705, 5.891], [11.196, 8.914, 0.063], [2.281, 7.411, 10.723], [2.919, 9.099, 0.065], [10.251, 9.15, 2.855], [5.233, 10.52, 8.138], [12.213, 7.025, 2.693], [9.688, 9.449, 0.449], [6.106, 7.832, 8.03], [10.362, 7.884, 9.621]], "N": [[11.956, 10.208, 4.534], [5.071, 9.816, 5.009], [0.29, 11.635, 0.217], [0.486, 9.578, 2.073], [1.472, 11.751, 3.257], [6.948, 11.788, 6.16], [2.991, 0.171, 8.467], [10.342, 8.217, 5.695], [4.072, 12.377, 5.92], [9.665, 10.891, 6.415], [12.177, 7.609, 3.547], [2.067, 9.172, 4.728], [0.38, 6.836, 5.714], [7.794, 10.126, 8.432], [1.337, 11.414, 6.265], [10.676, 9.684, 0.481], [9.419, 8.021, 9.963], [7.646, 9.09, 5.774], [3.412, 9.997, 7.163]], "Si": [[7.269, 6.258, 4.749], [6.788, 0.019, 12.337], [1.273, 11.034, 1.638], [9.882, 0.078, 6.868], [2.244, 4.731, 7.565], [12.229, 1.692, 8.86], [3.59, 9.155, 5.646], [4.893, 3.491, 9.175], [7.859, 0.839, 6.029], [3.179, 10.569, 0.246], [6.508, 4.825, 10.487], [2.859, 6.211, 11.437], [1.911, 0.932, 3.538], [0.958, 8.381, 8.46], [5.451, 11.522, 5.268], [4.51, 5.196, 7.595], [0.553, 4.092, 1.338], [10.138, 4.908, 4.563], [10.084, 0.609, 9.164], [4.869, 7.258, 8.652], [11.74, 3.68, 3.315], [6.467, 8.823, 4.505], [12.232, 3.802, 9.931], [6.195, 4.484, 6.09], [2.729, 6.294, 2.967], [7.989, 10.479, 6.729], [11.415, 3.776, 12.169], [7.667, 3.105, 11.577], [5.687, 10.528, 0.431], [8.667, 7.712, 6.051], [2.932, 11.664, 7.018], [3.103, 4.097, 3.764], [2.022, 4.426, 9.918], [11.525, 1.695, 6.557], [2.352, 2.663, 1.96], [9.554, 2.484, 0.363], [3.136, 2.517, 10.74], [6.343, 0.24, 10.008], [0.309, 10.352, 7.332], [1.125, 10.695, 4.657], [10.477, 11.056, 10.177], [3.21, 8.957, 8.56], [1.478, 6.274, 0.931], [6.114, 2.177, 0.594], [1.415, 11.479, 11.319], [11.162, 5.051, 8.207], [9.608, 2.839, 2.721], [4.35, 1.161, 9.129], [6.389, 9.161, 11.089], [10.983, 9.864, 5.966], [3.66, 1.401, 5.115], [0.136, 10.259, 9.656], [8.542, 11.807, 2.623], [11.311, 6.946, 5.011], [6.839, 2.965, 2.758], [7.054, 9.909, 2.372], [5.246, 6.834, 10.927], [11.684, 9.275, 3.11], [8.163, 1.284, 3.741], [5.158, 3.154, 4.393], [1.778, 0.711, 9.694], [0.335, 2.21, 4.747], [7.762, 2.901, 7.255], [8.019, 1.859, 9.509], [1.338, 7.571, 4.418], [2.178, 3.181, 5.778], [8.647, 9.537, 9.883], [0.533, 6.307, 7.367], [8.317, 5.161, 2.842], [9.165, 0.112, 0.495], [3.989, 3.112, 0.322], [6.262, 10.561, 9.183], [10.037, 3.626, 6.637], [11.06, 11.279, 12.405]]}}, "run_times": ["melt and quenches on learned NEPs in LAMMPS, and an anneal on PET-MAD-S 1.6, 6 runs (114 to 115 atoms): 2,601 to 4,213 s each on 4 vCPUs (AMD EPYC, Intel Xeon).", "r²SCAN+rVV10 relaxation in VASP, 6 runs (114 to 115 atoms): 444 to 1,184 s each on 16 vCPUs (AMD EPYC).", "r²SCAN response to a field in VASP, 4 runs (114 to 115 atoms): 1,097 to 3,749 s each on 16 vCPUs (AMD EPYC, Intel Xeon).", "r²SCAN+rVV10 force constants in VASP, 4 runs (114 to 115 atoms): 570 to 908 s each on 16 vCPUs (AMD EPYC, Intel Xeon).", "r²SCAN+rVV10 elastic constants in VASP, 6 runs (114 to 115 atoms): 791 to 2,000 s each on 16 vCPUs (AMD EPYC, Intel Xeon).", "HSE06 levels in VASP, 4 runs (114 to 115 atoms): 86 to 175 s each on 16 vCPUs (AMD EPYC).", "r²SCAN optical spectrum in VASP, 4 runs (114 to 115 atoms): 422 to 1,079 s each on 16 vCPUs (AMD EPYC, Intel Xeon)."]}